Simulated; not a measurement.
{"formula": "K2WF6", "space_group": "C2/m", "property": "magnetic ordering temperature, exchange couplings and magnons", "method": {"name": "r²SCAN+U (U = 3 eV on W) fit to collinear orders' energies, with a classical Monte Carlo", "program": "The DFT code and UppASD 6.0.2", "known_error": "On oxides and fluorides with a U it was mostly too low, and came within a quarter of the measured ordering temperature for 7 of 9 in our first test but only 1 of 11 in a second, where it gave 0.1 to 2 times the measured one, and it was far too high for a ferromagnetic iodide."}, "notes": ["The couplings are from the energies of collinear orders, with the relaxed crystal held. 16 runs were made, in cells of up to 36 atoms. The k-meshes have 18 to 36 points.", "The magnons are from linear spin-wave theory without anisotropy.", "The Curie–Weiss temperature is much rougher than an ordering temperature, and can have the wrong sign where couplings compete.", "A coupling's neighbours are the number of such pairs that an atom of its first site has, on average.", "With the same couplings, quantum spins S would have mean-field and Curie–Weiss temperatures (S + 1)/S times as large as these classical ones.", "With a U the couplings and magnons may still be too strong. Classical spins order too low, which can hide that in the temperature.", "The values leave out spin–orbit coupling.", "The remaining notes are on the crystal's structure and ground state.", "The gap in r²SCAN+U may be too narrow, but a U on Mo or W can also open a gap in a crystal that is really a metal.", "The magnetic orders were compared without spin–orbit coupling, which is strong on W, and can change which is lowest.", "r²SCAN+U can choose the wrong magnetic order, or give one to a crystal that really has none.", "With a U, an order of the d orbitals can distort a crystal far more than it really does."], "caution": "The crystal's structure or ground state is in some doubt; see the notes after the results.", "structure": {"cell": {"a": 10.53, "b": 5.781, "c": 4.458, "beta": 90.06}, "sites": [["K", "4i", 0.3279, 0, 0.7083], ["W", "2a", 0, 0, 0], ["F", "4i", 0.1682, 0, 0.2206], ["F", "8j", 0.0814, 0.2451, 0.7664]], "relaxed_in": "r²SCAN+U (U = 3 eV on W)", "starting_structure": "a calculated one, made by putting other elements into a structure from the Materials Project or the Crystallography Open Database and relaxing it with the learned potential PET-OMat"}, "values": {"neel_temperature_K": 2.4, "mean_field_temperature_K": 3.6, "curie_weiss_temperature_K": -3.7, "model_keeps_the_order": true, "magnon_bandwidth_meV": 0.94, "fastest_magnon_speed_km_per_s": 0.5, "slowest_magnon_speed_km_per_s": 0.26, "mean_spins_with_what_they_induce_μB": {"W": 2.0}, "chief_couplings": [{"pair": "W–W", "distance_Å": 4.46, "neighbours": 2, "spins": "opposed", "J_meV": -0.26}, {"pair": "W–W", "distance_Å": 5.78, "neighbours": 2, "spins": "parallel", "J_meV": -0.01}, {"pair": "W–W", "distance_Å": 6.01, "neighbours": 4, "spins": "opposed", "J_meV": -0.1}, {"pair": "W–W", "distance_Å": 7.3, "neighbours": 4, "spins": "opposed", "J_meV": 0.0}, {"pair": "W–W", "distance_Å": 7.48, "neighbours": 8, "spins": "parallel", "J_meV": 0.0}, {"pair": "W–W", "distance_Å": 8.92, "neighbours": 2, "spins": "parallel", "J_meV": 0.0}]}, "ground_state": {"method": "r²SCAN+U", "program": "dft", "energy_above_hull_meV_per_atom": 0, "magnetic_order": "antiferromagnetic"}, "notes_on_the_results": {"notes": ["They are fitted to E = −Σ J e·e over pairs of unit vectors, so a positive J favours parallel spins. There are 7 couplings, out to 8.9 Å, which take in those of longer bonds. The fit misses the energies by 0.00 meV per spin, where those energies span 0.93 meV per spin.", "All of one atom's couplings add up to: W +0.92 meV. In such a sum each counts as positive where it favours this order. In the model, parallel spins lie 0.93 meV per spin above this order, with the structure held.", "In the model this order is stable against every small turn, so no spiral, canting or other order lies lower.", "The remaining notes are on the crystal's structure and ground state.", "The crystal's relaxation began in space group P-3m1 with 9 atoms in the primitive cell, and didn't keep that symmetry.", "The lowest calculated mixture of competing phases rests on the fitted energy of W, with which that metal's compounds are usually off by 0.1 eV for each of its atoms, and seldom by over 0.3. Alloys and other metal-rich compounds of W are left out in r²SCAN+U, and one of them might lower the mixture."]}, "run_times": {"this_property": ["r²SCAN+U single point, 2 runs (18 atoms, 36 k-points, spin-polarised): 19 to 26 s each on 4 vCPUs (Intel Xeon).", "r²SCAN+U single point, 14 runs (36 atoms, spin-polarised): from 8 s to 47 s (both of those: 24 k-points) on 16 vCPUs, summing to 4.8 min.", "UppASD, classical Heisenberg Monte Carlo temperature scan with the model's ground state and spin waves (2 spins and 22 couplings per cell, supercells of some thousands of spins): 14 s on 16 vCPUs (Intel Xeon).", "Together these used 84 vCPU-minutes."]}}